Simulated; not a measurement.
{"material": "amorphous SiO₂/largely crystalline HfO₂ with an oxide layer of 50% In and 50% Sn", "family": "dipole layers between amorphous silica and largely crystalline hafnia", "design": {"dopant": "Sn", "codopant": "In", "share": 50}, "added_cations_1e14_per_cm2": {"In": 3.63, "Sn": 3.63}, "method": "Learned potentials made this structure. NEP89 quenched the two films, and PET-MAD relaxed them, and then, with every mass set to 25 u, melted the middle of the stack at 5000 K, held it at 3200 K for 4.5 ps, cooled it to 1400 K in 9 ps and then to 100 K, and relaxed it. r²SCAN at 500 eV (PAW, Γ point, dipole correction) then relaxed it for up to 12 steps, towards 0.12 eV/Å. Atoms tagged 0 stayed where the potentials put them, and those tagged 2 moved as one body. The undoped stacks' and crystalline oxides' values were calculated beforehand in the DFT code, with the same PAW files. A threshold shift is the vacuum step of a blank, which is the same stack with a layer of HfO₂, less this stack's.", "check_against_measurements": "This method missed its check: for six elements, differences between mean shifts were 0.32 V off, where 0.25 was allowed and predicting no change gives 0.44. That supports a large change's direction, and not its size. The other quantities are unchecked. No measured shift was compared for In. No measured shift was compared for Sn.", "limits": "There is no silicon channel, gate metal or fixed charge, and the layer was put at the interface by hand. The potentials have no explicit long-range electrostatics. PET-MAD's energies favour large dipoles more than r²SCAN's do, so it probably exaggerates differences between layers. The slab's free faces can set its gap. The melt's height is fixed by an assumed volume for each oxide, which the added thickness mostly repeats.", "note": "This is one small glass. Its step scatters from glass to glass by 0.6 to 1.2 V, depending on the layer, so only the mean of many is a prediction. A state's shares are as the DFT code divides it among the atoms, and another division would give other shares.", "zero_of_the_shifts": "The blank only adds HfO₂ to HfO₂, which should shift nothing, yet its vacuum step lies 0.26 ± 0.05 V from that of the stack with no layer, for an unknown cause. So the zero of these shifts is unsure by about that much, and those from the blank were mostly more negative than the measured ones. This layer's mean shift is negative from the blank and positive from the stack with no layer, so the calculation doesn't show which way it moves a threshold.", "threshold_shift_of_all_cells_V": {"mean": -0.106, "standard_error": 0.069, "cells": 125, "mean_from_the_stack_with_no_layer": 0.149}, "r2SCAN": {"vacuum_step_hafnia_less_silica_eV": -2.228, "slab_gap_eV": 2.896, "highest_filled_state_shares": {"O": 0.95, "Si": 0.03, "Hf": 0.0, "In": 0.02, "Sn": 0.0}, "lowest_empty_state_shares": {"O": 0.56, "Si": 0.02, "Hf": 0.04, "In": 0.11, "Sn": 0.26}, "threshold_shift_V": 0.603, "largest_force_left_eV_per_angstrom": 0.64, "dopants": {"In": {"effective_coordination_number": 5.28, "oxygen_bond_angstrom": 2.139, "share_of_its_oxygens_on_Si": 0.52, "share_of_its_oxygens_on_Hf": 0.57}, "Sn": {"effective_coordination_number": 5.11, "oxygen_bond_angstrom": 2.043, "share_of_its_oxygens_on_Si": 0.5, "share_of_its_oxygens_on_Hf": 0.55}}, "Si_O_Si_bridges": 38, "oxygens_on_one_Si": 21, "O_O_bonds": 0}, "structure_from_the_learned_potentials": {"cell_angstrom": [10.5, 10.5, 29.0], "elements": "O Si O O O O O O O O O O O Si Si Si O O Si Si O O O O Si Si O Si Si O Si O Si O O O O Si O Si Si O O O Si O O O O O Si O O O O O O O Si O Si O Si O O Si Si Si Si O O O O Hf O O O Hf O O O Hf O O Hf O O Hf Hf O O Hf O O O O Hf O O O O Hf Hf O Hf O Hf Hf O Hf O O O Hf O O Hf O O Hf O O O Hf Hf O Hf O O O O Hf Hf O O Hf O O O O O Hf O O O In Sn O Sn O In O O O O O O Sn O O O In In Sn O O", "tags": "1001100011101111001100100000111001101100011111010110100111100001110011001211212221112211222111111221212222212112122211212211211122122112211122211111111111111111111111", "positions_angstrom": [[4.778, 9.535, 13.396], [8.002, 7.991, 6.005], [7.133, 3.147, 7.376], [7.845, 6.691, 9.505], [6.083, 5.022, 10.131], [8.863, 3.274, 5.468], [6.727, 7.056, 5.619], [1.797, 2.548, 8.455], [6.006, 5.898, 12.665], [3.889, 4.409, 13.28], [8.775, 2.774, 14.49], [3.029, 1.208, 6.541], [8.718, 0.616, 11.302], [4.689, 0.089, 12.095], [9.213, 7.125, 15.612], [2.897, 4.869, 16.28], [7.755, 9.486, 5.344], [6.931, 1.698, 5.12], [7.372, 1.51, 11.292], [7.276, 3.014, 15.111], [6.109, 5.636, 7.752], [7.339, 0.576, 7.48], [0.083, 3.277, 10.343], [2.779, 5.827, 8.357], [5.842, 5.8, 6.164], [6.678, 1.872, 8.247], [9.803, 2.257, 7.924], [6.895, 0.259, 5.921], [4.134, 8.788, 9.455], [9.176, 5.286, 11.443], [2.576, 6.301, 9.942], [10.271, 7.116, 8.136], [10.006, 3.238, 6.606], [2.19, 9.76, 17.693], [0.547, 4.131, 12.842], [5.298, 10.439, 5.923], [3.692, 5.929, 11.091], [0.155, 4.592, 11.33], [10.113, 4.796, 7.052], [2.876, 5.554, 6.757], [8.895, 7.682, 8.795], [7.093, 1.972, 9.765], [6.093, 1.988, 14.633], [4.277, 9.761, 10.754], [3.849, 8.478, 14.238], [9.324, 5.525, 15.426], [8.03, 8.326, 7.59], [3.778, 0.96, 15.545], [1.516, 6.285, 6.172], [6.667, 4.521, 15.142], [9.899, 10.17, 10.665], [4.183, 9.732, 8.089], [6.222, 0.548, 11.864], [0.881, 2.665, 5.956], [4.234, 6.1, 6.034], [9.311, 8.895, 9.818], [0.335, 9.651, 11.86], [2.759, 7.93, 9.716], [4.356, 5.765, 12.591], [3.01, 3.944, 6.564], [10.464, 6.344, 6.713], [6.355, 4.455, 5.349], [4.367, 0.51, 7.127], [3.845, 7.056, 13.51], [0.286, 0.671, 9.72], [6.273, 6.318, 9.192], [2.219, 2.569, 6.875], [7.271, 3.165, 5.764], [0.368, 2.188, 9.172], [5.35, 7.662, 9.356], [9.401, 7.14, 5.706], [5.075, 1.674, 8.029], [3.794, 3.486, 16.249], [9.212, 10.044, 23.453], [5.73, 7.222, 18.13], [2.252, 7.331, 18.266], [5.712, 8.58, 22.059], [9.23, 5.761, 19.796], [2.212, 0.803, 21.873], [2.213, 3.328, 22.061], [7.463, 0.837, 23.828], [9.17, 1.059, 16.365], [2.334, 4.685, 17.858], [5.795, 9.776, 17.876], [7.461, 7.461, 22.349], [3.961, 6.088, 23.82], [5.656, 2.039, 18.333], [3.95, 3.15, 18.401], [2.213, 10.045, 23.454], [3.964, 8.896, 23.88], [9.21, 0.797, 21.87], [5.724, 0.573, 19.714], [7.479, 9.909, 19.815], [9.257, 9.844, 17.887], [6.009, 4.65, 17.937], [1.686, 4.996, 15.272], [7.533, 3.214, 18.597], [3.963, 0.838, 23.824], [2.213, 8.578, 22.062], [7.366, 2.911, 12.116], [5.713, 6.054, 21.868], [2.238, 5.874, 19.716], [3.962, 2.213, 22.353], [9.212, 3.323, 22.064], [5.712, 4.797, 23.449], [7.459, 3.647, 23.879], [3.961, 7.464, 22.351], [6.019, 5.912, 16.38], [7.461, 8.895, 23.876], [3.994, 8.43, 18.322], [3.939, 1.907, 20.211], [0.464, 3.644, 23.879], [7.624, 2.547, 16.639], [5.713, 10.046, 23.453], [9.214, 8.574, 22.061], [0.46, 6.086, 23.829], [9.292, 0.483, 19.786], [4.034, 7.238, 20.116], [9.216, 6.047, 21.868], [2.176, 0.653, 19.752], [2.207, 6.052, 21.87], [3.963, 3.647, 23.879], [0.588, 4.703, 19.854], [0.413, 8.344, 18.339], [0.462, 7.458, 22.354], [4.039, 6.045, 16.244], [5.783, 5.872, 19.783], [2.267, 1.999, 18.253], [0.463, 8.894, 23.88], [7.462, 6.088, 23.82], [0.221, 2.696, 16.251], [2.212, 4.796, 23.452], [7.461, 2.21, 22.354], [0.533, 7.185, 20.175], [9.114, 4.442, 18.249], [0.463, 2.209, 22.353], [5.712, 3.33, 22.058], [7.663, 7.325, 16.367], [9.237, 1.83, 18.311], [0.542, 9.866, 19.771], [5.715, 0.804, 21.872], [9.212, 4.795, 23.453], [0.46, 0.835, 23.824], [3.931, 9.905, 19.68], [7.728, 10.458, 15.699], [0.142, 9.111, 13.741], [10.456, 4.065, 14.755], [7.468, 1.903, 20.208], [7.515, 8.523, 18.275], [9.146, 7.324, 18.551], [0.472, 3.29, 18.287], [2.273, 9.032, 14.389], [10.468, 7.804, 16.417], [9.178, 7.848, 14.166], [0.478, 1.868, 20.236], [0.265, 0.135, 15.28], [1.185, 5.676, 10.582], [7.298, 4.812, 11.635], [7.332, 7.216, 20.203], [4.018, 4.655, 19.778], [4.443, 8.686, 15.775], [4.163, 2.615, 14.119], [5.712, 0.031, 15.71], [2.152, 10.467, 15.856], [7.411, 4.656, 20.096], [3.752, 1.296, 12.556]]}, "structure_after_r2SCAN": {"cell_angstrom": [10.5, 10.5, 29.0], "elements": "O Si O O O O O O O O O O O Si Si Si O O Si Si O O O O Si Si O Si Si O Si O Si O O O O Si O Si Si O O O Si O O O O O Si O O O O O O O Si O Si O Si O O Si Si Si Si O O O O Hf O O O Hf O O O Hf O O Hf O O Hf Hf O O Hf O O O O Hf O O O O Hf Hf O Hf O Hf Hf O Hf O O O Hf O O Hf O O Hf O O O Hf Hf O Hf O O O O Hf Hf O O Hf O O O O O Hf O O O In Sn O Sn O In O O O O O O Sn O O O In In Sn O O", "tags": "1001100011101111001100100000111001101100011111010110100111100001110011001211212221112211222111111221212222212112122211212211211122122112211122211111111111111111111111", "positions_angstrom": [[5.04, 9.449, 13.221], [8.002, 7.991, 6.005], [7.133, 3.147, 7.376], [7.867, 6.683, 9.519], [6.175, 5.002, 10.236], [8.863, 3.274, 5.468], [6.727, 7.056, 5.619], [1.797, 2.548, 8.455], [6.015, 6.24, 12.602], [4.274, 4.37, 13.024], [9.24, 2.402, 13.897], [3.029, 1.208, 6.541], [8.829, 0.647, 11.282], [4.815, -0.009, 11.917], [9.478, 6.794, 14.95], [3.213, 4.715, 15.755], [7.755, 9.486, 5.344], [6.931, 1.698, 5.12], [7.486, 1.507, 11.214], [7.61, 2.802, 14.168], [6.109, 5.636, 7.752], [7.339, 0.576, 7.48], [-0.012, 3.31, 10.193], [2.779, 5.827, 8.357], [5.842, 5.8, 6.164], [6.678, 1.872, 8.247], [9.803, 2.257, 7.924], [6.895, 0.259, 5.921], [4.144, 8.715, 9.37], [9.211, 5.19, 11.574], [2.524, 6.339, 9.868], [10.271, 7.116, 8.136], [10.006, 3.238, 6.606], [2.406, 9.438, 17.105], [0.922, 4.037, 12.472], [5.298, 10.439, 5.923], [3.664, 5.89, 10.942], [0.173, 4.598, 11.15], [10.113, 4.796, 7.052], [2.876, 5.554, 6.757], [8.895, 7.682, 8.795], [7.177, 2.065, 9.743], [6.326, 1.762, 14.099], [4.343, 9.619, 10.68], [3.978, 8.446, 13.999], [9.6, 5.176, 15.012], [8.03, 8.326, 7.59], [4.102, 0.816, 15.245], [1.516, 6.285, 6.172], [7.124, 4.387, 14.119], [9.978, 10.146, 10.64], [4.183, 9.732, 8.089], [6.302, 0.524, 11.635], [0.881, 2.665, 5.956], [4.234, 6.1, 6.034], [9.314, 8.9, 9.809], [0.449, 9.653, 11.796], [2.721, 7.954, 9.647], [4.397, 5.83, 12.392], [3.01, 3.944, 6.564], [10.464, 6.344, 6.713], [6.355, 4.455, 5.349], [4.367, 0.51, 7.127], [3.712, 7.057, 13.248], [0.336, 0.649, 9.672], [6.309, 6.26, 9.212], [2.219, 2.569, 6.875], [7.271, 3.165, 5.764], [0.373, 2.161, 9.132], [5.335, 7.578, 9.315], [9.401, 7.14, 5.706], [5.075, 1.674, 8.029], [4.112, 3.336, 15.63], [9.564, 9.666, 22.706], [6.099, 6.925, 17.424], [2.554, 6.972, 17.534], [6.064, 8.203, 21.312], [9.609, 5.363, 19.071], [2.564, 0.426, 21.126], [2.565, 2.951, 21.314], [7.815, 0.46, 23.082], [9.366, 0.967, 15.488], [2.642, 4.306, 17.281], [6.258, 9.489, 17.244], [7.813, 7.084, 21.602], [4.313, 5.71, 23.073], [6.012, 1.711, 17.585], [4.288, 2.749, 17.696], [2.565, 9.668, 22.707], [4.315, 8.518, 23.133], [9.562, 0.42, 21.123], [6.086, 0.203, 18.983], [7.775, 9.529, 19.26], [9.494, 9.325, 17.364], [6.467, 4.405, 17.11], [1.973, 4.972, 14.818], [7.87, 2.895, 17.816], [4.315, 0.46, 23.077], [2.565, 8.201, 21.315], [7.45, 2.88, 12.178], [6.065, 5.677, 21.121], [2.585, 5.544, 19.014], [4.314, 1.835, 21.606], [9.564, 2.946, 21.317], [6.064, 4.419, 22.702], [7.811, 3.27, 23.132], [4.313, 7.086, 21.604], [6.374, 5.654, 15.585], [7.813, 8.518, 23.129], [4.293, 8.068, 17.49], [4.22, 1.541, 19.442], [0.816, 3.267, 23.132], [7.909, 2.533, 15.811], [6.065, 9.669, 22.706], [9.566, 8.197, 21.314], [0.812, 5.708, 23.082], [9.558, 0.104, 19.039], [4.366, 6.834, 19.386], [9.568, 5.67, 21.121], [2.505, 0.166, 19.025], [2.559, 5.674, 21.123], [4.315, 3.269, 23.132], [0.955, 4.347, 19.246], [0.703, 8.011, 17.639], [0.814, 7.081, 21.607], [4.382, 5.848, 15.772], [6.124, 5.521, 19.017], [2.602, 1.502, 17.422], [0.815, 8.517, 23.134], [7.814, 5.711, 23.074], [0.883, 2.386, 15.598], [2.564, 4.418, 22.705], [7.813, 1.833, 21.608], [0.861, 6.829, 19.442], [9.559, 3.992, 17.583], [0.815, 1.832, 21.606], [6.064, 2.952, 21.312], [7.937, 7.044, 15.65], [9.497, 1.408, 17.481], [0.828, 9.488, 19.135], [6.067, 0.426, 21.125], [9.564, 4.418, 22.706], [0.812, 0.458, 23.078], [4.292, 9.533, 18.919], [8.007, 10.218, 15.026], [0.535, 8.702, 13.561], [10.873, 3.87, 14.314], [7.828, 1.55, 19.445], [7.861, 8.12, 17.684], [9.514, 6.804, 17.716], [0.829, 2.869, 17.729], [2.542, 9.166, 14.16], [10.758, 7.596, 15.629], [9.488, 7.384, 13.453], [0.83, 1.51, 19.44], [0.481, -0.094, 14.909], [1.1, 5.768, 10.449], [7.31, 4.9, 11.85], [7.725, 6.859, 19.453], [4.443, 4.268, 19.013], [4.688, 8.442, 15.473], [4.395, 2.471, 13.721], [6.001, -0.139, 15.2], [2.289, 10.791, 15.609], [7.747, 4.305, 19.327], [3.788, 1.15, 12.313]]}, "run_times": ["melt and quench of 2 cells with the learned potential PET-MAD, 64 runs (166 atoms): 2,500 to 6,075 s each on 4 vCPUs (AMD EPYC, Intel Xeon).", "r²SCAN relaxation, 127 runs (166 atoms): 131 to 1,155 s each on 16 vCPUs (AMD EPYC, Intel Xeon).", "HSE06 single point, 4 runs (166 atoms): 437 to 1,219 s each on 16 vCPUs (AMD EPYC, Intel Xeon)."]}